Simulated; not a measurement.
{"formula": "ZrS3", "space_group": "P2_1/m", "property": "the electronic and static permittivities, Born charges and optical vibrations at Γ", "method": {"name": "the dielectric response, starting from the crystal as relaxed in HSE06", "program": "our DFT code", "run_in": "HSE06", "by_quantity": ["birefringence: HSE06, of the electrons alone, at long wavelengths; in size", "refractive index: HSE06, of the electrons alone, at long wavelengths"], "in_general": "Perturbation theory gives the electronic permittivity and, except in most magnets, the Born charges. Where it can't take the ground state's functional, another stands in. Harmonic vibrations give the ions' part. Against measurements, r²SCAN's electronic permittivity was typically 5% off (HSE06's 2%), at worst 31% high or 66% low, and the top frequency 3%. Across 120 crystals, r²SCAN's static permittivity was typically 4% off below 20, and 21% above. Our DFT code gives the electrons' response and force constants. A repeat uses VASP. Our own scripts take slopes where runs give only forces or Berry phases, impose symmetry and sum rules, find the modes, and apply Gonze and Lee's formulas.", "caveats": ["Our DFT code calculated the response to a field and the vibrations at Γ by perturbation theory in HSE06, for the relaxed crystal. The force constants come from a coarser k-mesh than usual, and are corrected by the change that r²SCAN shows between the two. The field's k-mesh was a little too coarse. So the response is corrected by two thirds of the change that r²SCAN shows from that mesh to a converged one, since HSE06's electronic permittivity changed by about that share in our tests.", "Those differ slightly, which adds to the error of any difference between the runs, and can by itself fail a check."]}, "values": {"electronic_permittivity": 5.8, "static_permittivity": 8.6, "refractive_index": 2.408, "birefringence": 0.664, "lowest_optical_vibration_at_Γ_in_cm⁻¹": 73, "highest_vibration_at_Γ_without_the_longitudinal_shift_in_cm⁻¹": 558, "highest_vibration_at_Γ_with_the_longitudinal_shift_in_cm⁻¹": 559}, "structure": {"cell": {"a": 5.172, "b": 3.633, "c": 9.69, "beta": 96.55}, "sites": [["Zr", "2e", 0.2195, 0.25, 0.3571], ["S", "2e", 0.0138, 0.25, 0.8052], ["S", "2e", 0.6157, 0.25, 0.8046], ["S", "2e", 0.7394, 0.25, 0.4499]], "relaxed_in": "HSE06", "starting_structure": "a calculated one from the Materials Project"}, "notes_on_the_results": {"notes": ["Our DFT code calculated the response to a field and the vibrations at Γ by perturbation theory in HSE06, for the relaxed crystal. The force constants come from a coarser k-mesh than usual, and are corrected by the change that r²SCAN shows between the two. The field's k-mesh was a little too coarse. So the response is corrected by two thirds of the change that r²SCAN shows from that mesh to a converged one, since HSE06's electronic permittivity changed by about that share in our tests. Uncorrected, its mean is 5.73.", "Electronic permittivity ε∞, with the ions held: 7.13 along b, and from 4.02 to 6.24 in the plane of a and c, with a mean of 5.80. Well below the gap and above the vibrations, the mean gives a refractive index of 2.408, and the birefringence is 0.664. Light that passes straight through the layers has indices of 2.498 and 2.669, which differ by 0.171.", "Born charges in e, as means over directions: Zr +3.42 (principal values +1.75, +2.86 and +5.66), S1 −0.80 (principal values −1.65, −0.69 and −0.06), S2 −0.78 (principal values −1.65, −0.65 and −0.03), S3 −1.84 (principal values −2.36, −2.27 and −0.91).", "Static permittivity, with the ions free and the cell held: 13.3 along b, and from 4.35 to 8.16 in the plane of a and c, with a mean of 8.62. For a field straight across the layers it is 4.35. Of the 2.82 that the ions add to the mean, 2.05 comes from the vibration at 247 cm⁻¹ (kinetic energy 51% S and 49% Zr), 0.35 from that at 298 cm⁻¹ (59% S and 41% Zr) and 0.28 from that at 233 cm⁻¹ (99% S). The polar vibrations' mean frequency, weighted by what each adds and taken over inverse squares, is 253 cm⁻¹.", "Optical vibrations at Γ, without the longitudinal shift, run from 73 to 558 cm⁻¹, and number 21. The lowest one's kinetic energy is 81% S and 19% Zr, and the highest one's 99% S. With the field that a long polar wave brings, the highest frequency in any direction is 559 cm⁻¹."]}, "run_times": {"this_calculation": ["Our DFT code, HSE06 DFPT Γ-point phonons with their ground state (8 atoms, 40 k-points): 1.8 min on 16 vCPUs (AMD EPYC).", "Our DFT code, r²SCAN DFPT Γ-point phonons with their ground state, 2 runs (8 atoms): 7 s (40 k-points) and 10 s (140 k-points) on 16 vCPUs (AMD EPYC).", "Our DFT code, HSE06 single point (8 atoms, 48 k-points): 11 s on 16 vCPUs (AMD EPYC).", "Our DFT code, HSE06 DFPT permittivity and Born charges with their ground state (8 atoms, 48 k-points): 6.5 min on 16 vCPUs (AMD EPYC).", "Our DFT code, r²SCAN DFPT permittivity and Born charges with their ground state (8 atoms, 48 k-points): 33 s on 16 vCPUs (Intel Xeon).", "Our DFT code, r²SCAN DFPT permittivity and Born charges with their ground state (8 atoms, 140 k-points, further k-points of its own for the field's response): 23 s on 16 vCPUs (AMD EPYC).", "Together these used 2.6 vCPU-hours."]}}